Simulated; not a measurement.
{"title": "Selective deposition: MoO₂Cl₂ [dichlorodioxomolybdenum] on a layer of the inhibitor aniline on bare W(110)", "layer": {"each_molecule_binds_by": "aniline → C₆H₆N* + ½ H₂", "molecules_in_the_full_cell": 4, "molecules_per_nm2": 2.7, "note": "The layer is taken as given here, whether or not it would form and last at a process's temperature."}, "notation": "A star marks what is bound to the surface, and an inhibitor's group is written as its formula in square brackets.", "series": [{"series": "Selective deposition: MoO₂Cl₂ [dichlorodioxomolybdenum] on a layer of aniline on each surface", "what_changes": "the surface"}, {"series": "Selective deposition: each precursor on a layer of aniline on bare W(110)", "what_changes": "the precursor"}, {"series": "Selective deposition: MoO₂Cl₂ [dichlorodioxomolybdenum] on a layer of each inhibitor on bare W(110)", "what_changes": "the inhibitor"}], "method": {"slab": "The slab was cut from the bulk crystal, with 4 atomic layers. The lowest 2 are held at the bulk's places. Its pattern was then repeated in a wider cell. Learned potentials proposed the layer's packing. For this record DFT relaxed all but the 42 held atoms of the slab's 136 (W₈₄C₂₄H₂₄N₄), in a periodic cell of 12.94 by 12.94 Å at 118° (1.48 nm²) that is 27.5 Å high. Those atoms and that height are the full layer's.", "dft": "Plane-wave PAW DFT, with a cutoff of 540 eV (around which the plane waves fade out), a 2×2 mesh of k-points shifted from Γ by 0.5 and 0.5 of a step, Gaussian smearing of 0.2 eV and a dipole correction. Each gas is one molecule in a box, at the same cutoff. Structures were converged on r²SCAN+rVV10's own forces, to 0.05 eV/Å, or at worst 0.1, unless a doubt says otherwise, by our optimiser, in which a learned potential only chooses the next point. Each energy is then a single point with a search for lower electronic states, magnetic ones included. The values in optB88-vdW and rev-vdW-DF2 are such single points on r²SCAN+rVV10's structures, and not those methods' own minima or saddles.", "search": "The structures were proposed by the potential PET-MAD (PET-MAD-S 1.6, learned from r²SCAN without spin), with D3(BJ) added. For binding, the whole precursor was dropped on the layer from up to 32 starts, and the lowest were briefly annealed with the layer. A reaction's own start counts as bound too, unless the potential's way in to it has a hump that would hinder it. A lower start behind such a hump is noted, or listed as a reaction if it binds by over 1.8 eV. Each search's energies count from the lowest, in DFT, of a few forms of the layer alone, among them any lower one that it had itself made. These reactions were searched, unless a note says otherwise: the sort that is fastest on the clean face and up to two others, at the roomiest places that the layer leaves, and the likeliest of a few sorts of attack on the inhibitor. For each, the precursor was lowered into the layer from up to 32 starts, held with its bonds half made, and annealed. The lowest structures were climbed to saddles, or scanned along those bonds. Where the top was low, the precursor was also drawn back out by stages, to look for a higher point on its way in. DFT then converged the best path's top and its products, but didn't follow the path between them. A saddle has a negative curvature in DFT along the reacting bonds, and may have soft unstable motions besides. Where none was reached, the top is a structure that springs held, without the springs' energy, which can lie above or below the true saddle. Where the way in has a top too, the values are for the one whose free energy at 500 K is estimated to be higher, and each rate takes whichever is higher by its own method and temperature. A second learned potential also annealed some of the best structures, and its structure is used where DFT found that clearly lower. A lower pose or path, or another reaction altogether, may exist.", "states": "All of these are r²SCAN+rVV10's, unless a key names another method. An atom's number is its place in the cell, and a bonded neighbour is any atom within about 1.3 times the sum of the covalent radii, which at a saddle can be a mere contact. Energies count from the surface before the step, with any arriving gas far away. Atoms' moments are Hirshfeld's. The dipole is the whole cell's, and is positive where its positive end is on top. The room above a site is the mean distance to the inhibitors' nearest heavy atom from points 1.5, 3 and 4.5 Å above it, each counted up to 6 Å. Positions are those of the precursor and the atoms that hold it, with the vacuum along +z.", "rates": "Rates are by transition-state theory, from each named method's energies on r²SCAN+rVV10's structures, with a value for each temperature. The spread is the range of the methods' logarithms. rev-vdW-DF2 and optB88-vdW are close kin, so their agreement shows little. Gases are ideal, with their translation, rigid rotation, symmetry number and spin. Vibrations from the clean face are r²SCAN+rVV10's harmonic ones for the same sort of state without the inhibitor, so they leave out any entropy that crowding takes. Estimated vibrations come from a rule of ours, which turns a gas's rigid motions into soft vibrations and is fitted to calculated ones, so their prefactors are only typical ones. On 919 calculated states, most of them outside that fit, it misses the free energy's thermal part by 12% on average (about 13-fold in a rate at 280 °C), and by far more with bulky ligands, so it's shifted to match a like calculated state where there is one. Every site is taken to cover 0.2 nm², to match the calculated one, to ignore its neighbours and to trap each molecule that strikes it while it's empty. Desorption follows from that by detailed balance. “At once” marks a constant over kT/h, about 10¹³ s⁻¹, where this theory fails and no spread is given. A reaction's rate is how fast an unreacted site is converted for good, if that were its only reaction. A product can fall back until its by-product leaves, or until a further step uses it up, which is assumed to take a second. Only the time that a site spends unreacted is counted, so a rate can exceed that step's. The rate includes the wait for a molecule, so it can't exceed the collisions, and methods that all reach that limit may still differ on the barrier. Tunnelling, other conformers and a weakly bound molecule's free gliding are left out, so the spread isn't the whole error. These are single steps on an ideal face, and not rates of growth."}, "known_errors": ["This method's transition states missed our check against measurements: r²SCAN+rVV10 put 18 of 19, mostly of small molecules on silicon and metals, lower against the gas than experiments do, and was off by 0.38 eV on average (76% of their mean size, or 3.7 decades in a rate at 250 °C), and rev-vdW-DF2 by 0.30 eV (59%). A second check judged r²SCAN+rVV10's mean errors by pass marks that we fixed beforehand. Its measurements are mostly of small molecules, and its desorptions mostly of weakly bound ones, near 200 K. The 55 free-energy barriers to desorption from metals were 22% off, mostly too high, which passes, but is no better than guessing one value for all (rev-vdW-DF2 was 30% off, mostly too low, and misses). Without Au and Ag r²SCAN+rVV10's error is 32%, which would miss. The 31 on bare oxides and graphite were 18% off, which passes (rev-vdW-DF2 was 29% off, and misses). The 20 prefactors of desorption were 1.5 decades off, mostly too high, which only just passes, but is no better than guessing one value for all. The 16 free-energy barriers to a first reaction on metals were 26% off, mostly too low, which misses (rev-vdW-DF2 was 26% off, mostly too low, and misses). The 14 free-energy barriers to a layer's decomposition on metals were 51% off, mostly too high, which misses, and is no better than guessing one value for all (rev-vdW-DF2 was 50% off, and misses). The worst was four times too high, in a perfect layer that left its fragments no free site, and 3 more layers gave no value. The 10 chances that a precursor reacts at a collision were 4.2 decades off, too high in 8, which misses, and is no better than guessing one value for all (rev-vdW-DF2 was 4.0 decades off, too high in 8, and misses). About half of those references are our estimates from the dose that saturates a face, whereas the calculation is for its best site. The 12 chances that H₂ or CH₄ reacts at a collision with a metal were 1.6 decades off, too high in 12, which passes (rev-vdW-DF2 was 1.0 decades off, too high in 10, and passes). The 43 full layers' densities were 27% off, which misses. On metals the outcome was right for 42 of 43 molecules that react on heating, and 18 of 27 that leave whole, which misses. Another 5 of its slowest cases hadn't ended. No rate was checked for a precursor of Mo, Ru or Hf, on a native oxide, or for any precursor on a layer.", "The layer is one packing in a small periodic cell, on an ideal slab, and a missing molecule repeats in every cell. A real layer has a range of gaps, and boundaries and dirt, and can spread aside to make room. A co-reactant can also change it, as by hydrolysing a silane's remaining ligands. So these numbers don't say whether a real film grows. No barrier in a layer has been checked against a measurement.", "Forty cases on layers were searched again, from another seed and with twice the effort. In r²SCAN+rVV10, 76 bound states moved by 0.06 eV on average (5% of the binding), and three were lower by 0.2 to 0.9 eV. 126 reactions' tops moved by 0.15 eV (13% of their mean distance from the gas's level): 12 were lower by 0.2 to 1.3 eV, and 14 higher by 0.2 to 1.0. So the fastest rate at 250 °C moved over a hundredfold on 17 of 75 faces. Both searches share their potentials and their rules for sites, and can miss the same path.", "Outside the rates, energies are electronic ones, extrapolated to no smearing, with no zero-point, thermal or entropy terms and no spin–orbit coupling. They hold for this slab and coverage, and the slab's size wasn't varied for this case.", "These are calculated steps on ideal slabs, and no forecast of whether or where a film grows, even where the methods agree. A rule that we built on such steps called 22 of 50 published cases of selective deposition rightly (44%), where always saying “no selectivity” gets 25."], "on_the_full_layer": {"the_layer_alone": {"room_above_the_roomiest_site_Å": 2.6, "work_function_eV": 3.13, "dipole_e_Å": 1.58}, "binding": {"value": {"quantity": "adsorption energy of the whole precursor, which is negative where it binds", "eV": {"r²SCAN+rVV10": -2.98, "optB88-vdW": -2.46, "rev-vdW-DF2": -2.43}, "agreement": "The slab's 3 methods with dispersion agree on the sign, and span 0.55 eV, or 18% of r²SCAN+rVV10's value."}, "held_by": "bonding of its Mo to the face's W, bonding of its O to the face's W and hydrogen bonding of its Cl to an inhibitor's H", "shortest_distances_Å": {"its O to the face's W": 2.04, "its Mo to the face's W": 2.75}, "height_of_its_Mo_above_the_undisturbed_layer's_highest_heavy_atom_Å": -2.6, "bader_charge_of_the_bound_molecule_e": -2.03}, "reactions": [{"sort": "scission of its Mo–Cl bond", "equation": "MoO₂Cl₂ → MoO₂Cl* + Cl*", "outcome": "Its products didn't keep their bonds as DFT relaxed them."}, {"sort": "scission of its Mo–O bond", "equation": "MoO₂Cl₂ → MoOCl₂* + O*"}, {"sort": "an attack at the N that anchors the inhibitor, with a ligand going to the face's W", "equation": "[C₆H₆N]* + MoO₂Cl₂ → Cl* + [C₆H₆N]MoO₂Cl*", "outcome": "Its products lie above any top that was found, so it rises to them.", "values": [{"quantity": "reaction energy with all the products on the surface, from the layer and the gas apart", "eV": {"r²SCAN+rVV10": -0.8, "optB88-vdW": -0.78, "rev-vdW-DF2": -0.63}, "agreement": "The slab's 3 methods with dispersion agree on the sign, and span 0.17 eV, or 21% of r²SCAN+rVV10's value."}], "states": [{"state": "the products on the surface", "energy_eV": -0.8, "lengths_Å": {"Mo137–N111": 2.02, "Mo137–Cl140": 3.21, "Cl140–W73": 3.39, "N111–W73": 3.19}, "height_of_its_Mo_above_the_undisturbed_layer's_highest_heavy_atom_Å": -0.5, "bonded_neighbours_Å": {"W73": "10 W at 2.61 to 3.18", "N111": "H118 1.03, C112 1.41, Mo137 2.02, W72 2.55", "Mo137": "O138 1.69, O139 1.70, N111 2.02, Cl141 2.32", "Cl140": "W76 2.53, W77 2.54"}, "bader_charges_e": {"W73": 0.09, "N111": -1.23, "Mo137": 2.36, "Cl140": -0.65}, "moments_muB": {"cell": 0.39, "W73": 0.01, "N111": 0.0, "Mo137": 0.27, "Cl140": 0.0}, "work_function_eV": 4.07, "dipole_e_Å": 0.8}]}], "rates": {"celsius": [250, 400, 550], "gas_pressure_Pa": 10, "log10_collisions_with_a_site_per_second": [4.2, 4.2, 4.1], "the_whole_molecule": {"vibrations": "estimated", "entropy_of_adsorption_J_per_mol_K_at_400_C_and_1_bar": -193, "desorption": {"log10_prefactor_per_second_at_400_C": 18.0, "arrhenius_activation_energy_eV_at_400_C": {"r²SCAN+rVV10": 2.85, "rev-vdW-DF2": 2.3, "optB88-vdW": 2.34}, "log10_rate_constant_per_second": {"r²SCAN+rVV10": [-9.5, -3.3, 0.5], "rev-vdW-DF2": [-4.2, 0.7, 3.9], "optB88-vdW": [-4.5, 0.5, 3.7], "spread": [5.3, 4.0, 3.4]}}, "log10_share_of_sites_taken_if_it_did_not_react": {"r²SCAN+rVV10": [0.0, 0.0, 0.0], "rev-vdW-DF2": [0.0, 0.0, -0.2], "optB88-vdW": [0.0, 0.0, -0.1], "spread": [0.0, 0.0, 0.2]}}, "reactions": [{"equation": "MoO₂Cl₂ → MoOCl₂* + O*"}, {"equation": "[C₆H₆N]* + MoO₂Cl₂ → Cl* + [C₆H₆N]MoO₂Cl*, where the inhibitor's group is in square brackets", "note": "Its energy rises all the way to its products, with no transition state. By r²SCAN+rVV10 at 250 °C its product mostly falls back, so its rate rests on the assumed further step, and would be higher if that is quicker.", "vibrations": "estimated", "log10_rate_per_site_per_second_if_it_were_the_only_reaction": {"r²SCAN+rVV10": [-21.0, -16.3, -13.3], "rev-vdW-DF2": [-17.4, -13.5, -11.2], "optB88-vdW": [-16.2, -12.6, -10.5], "spread": [4.8, 3.7, 2.8]}}]}}, "on_the_layer_with_one_molecule_missing": {"the_layer_alone": {"room_above_the_roomiest_site_Å": 4.0, "work_function_eV": 3.25, "dipole_e_Å": 1.47}, "binding": {"value": {"quantity": "adsorption energy of the whole precursor, which is negative where it binds", "eV": {"r²SCAN+rVV10": -5.73, "optB88-vdW": -5.2, "rev-vdW-DF2": -5.16}, "agreement": "The slab's 3 methods with dispersion agree on the sign, and span 0.57 eV, or 10% of r²SCAN+rVV10's value."}, "held_by": "bonding of its Mo to the face's W, bonding of its O to the face's W, bonding of its Cl to the face's W and hydrogen bonding of its Cl to an inhibitor's H", "shortest_distances_Å": {"its Mo to the face's W": 2.54, "its O to the face's W": 2.04}, "height_of_its_Mo_above_the_undisturbed_layer's_highest_heavy_atom_Å": -0.3, "bader_charge_of_the_bound_molecule_e": -2.16}, "reactions": [{"sort": "scission of its Mo–Cl bond", "equation": "MoO₂Cl₂ → MoO₂Cl* + Cl*", "outcome": "DFT converged a saddle, which in the learned potential leads from the whole precursor to the products. On the way in between the inhibitors, the potential found no hump that lay above both its own top of the reaction and a level 1.1 eV under the gas.", "values": [{"quantity": "energy of the saddle, from the layer and the gas apart", "eV": {"r²SCAN+rVV10": -5.3, "optB88-vdW": -4.79, "rev-vdW-DF2": -4.77}, "agreement": "The slab's 3 methods with dispersion agree on the sign, and span 0.53 eV, or 10% of r²SCAN+rVV10's value."}, {"quantity": "barrier, from the bound precursor to the saddle", "eV": {"r²SCAN+rVV10": 0.43, "optB88-vdW": 0.42, "rev-vdW-DF2": 0.39}, "agreement": "The slab's 3 methods with dispersion span 0.04 eV, or 9% of r²SCAN+rVV10's value."}, {"quantity": "reaction energy with all the products on the surface, from the layer and the gas apart", "eV": {"r²SCAN+rVV10": -5.44, "optB88-vdW": -4.88, "rev-vdW-DF2": -4.9}, "agreement": "The slab's 3 methods with dispersion agree on the sign, and span 0.56 eV, or 10% of r²SCAN+rVV10's value."}], "states": [{"state": "the reaction's top", "energy_eV": -5.3, "lengths_Å": {"Mo124–Cl128": 3.34, "Mo124–W77": 2.84, "Cl128–W73": 2.62}, "height_of_its_Mo_above_the_undisturbed_layer's_highest_heavy_atom_Å": -0.3, "bonded_neighbours_Å": {"W73": "N98 2.36, Cl128 2.62, 10 W at 2.73 to 3.22", "W77": "Cl128 2.47, 10 W at 2.66 to 3.19, Mo124 2.84", "Mo124": "O126 1.83, O125 1.95, Cl127 2.36, W82 2.59, W78 2.73, W77 2.84, W66 3.27", "Cl128": "W77 2.47, W73 2.62, W76 2.88"}, "bader_charges_e": {"W73": 0.4, "W77": 0.29, "Mo124": 1.29, "Cl128": -0.65}, "work_function_eV": 3.72, "dipole_e_Å": 1.08}, {"state": "the products on the surface", "energy_eV": -5.44, "lengths_Å": {"Mo124–Cl128": 3.72, "Mo124–W77": 3.02, "Cl128–W73": 2.67}, "height_of_its_Mo_above_the_undisturbed_layer's_highest_heavy_atom_Å": -0.4, "bonded_neighbours_Å": {"W73": "N98 2.36, Cl128 2.67, 10 W at 2.73 to 3.22", "W77": "Cl128 2.45, 10 W at 2.62 to 3.20, Mo124 3.02", "Mo124": "O126 1.85, O125 2.07, Cl127 2.39, W82 2.57, W78 2.63, W66 2.89, W77 3.02", "Cl128": "W77 2.45, W76 2.67, W73 2.67"}, "bader_charges_e": {"W73": 0.39, "W77": 0.28, "Mo124": 1.1, "Cl128": -0.65}, "work_function_eV": 3.84, "dipole_e_Å": 0.99}]}, {"sort": "the reaction of a pose as DFT relaxed it", "equation": "MoO₂Cl₂ → its products* (Mo–O parted)", "outcome": "A pose that the learned potential had reached from the gas, with springs keeping the precursor whole, reacted as DFT relaxed it. No barrier before that pose was searched for.", "values": [{"quantity": "reaction energy with all the products on the surface, from the layer and the gas apart", "eV": {"r²SCAN+rVV10": -5.51, "optB88-vdW": -4.97, "rev-vdW-DF2": -4.92}, "agreement": "The slab's 3 methods with dispersion agree on the sign, and span 0.59 eV, or 11% of r²SCAN+rVV10's value."}], "states": [{"state": "the products on the surface", "energy_eV": -5.51, "height_of_its_Mo_above_the_undisturbed_layer's_highest_heavy_atom_Å": -0.2, "bonded_neighbours_Å": {"Mo124": "O126 1.84, O125 2.51, Cl127 2.34, Cl128 2.38, W77 2.47, W78 2.80, W82 2.87"}, "bader_charges_e": {"Mo124": 1.26}, "moments_muB": {"cell": 0.32, "Mo124": 0.28}, "work_function_eV": 3.86, "dipole_e_Å": 0.97}], "positions_Å": {"the products on the surface": "W76 -2.71 1.65 12.63; W77 -2.94 4.36 12.66; W78 -3.12 7.10 12.76; W81 -0.20 2.77 12.70; W82 -0.39 5.59 12.73; Mo124 -2.35 5.37 14.83; O125 -1.94 3.05 13.94; O126 -0.50 5.38 14.73; Cl127 -3.62 4.40 16.54; Cl128 -2.86 7.65 15.30"}}], "not_searched": ["No further reaction was searched, since in the learned potential the precursor reacts freely with the face itself."], "note_on_the_rates": "The bound precursor hardly leaves at these temperatures, so its metal is taken up however slowly it then reacts.", "rates": {"celsius": [250, 400, 550], "gas_pressure_Pa": 10, "log10_collisions_with_a_site_per_second": [4.2, 4.2, 4.1], "the_whole_molecule": {"vibrations": "estimated", "entropy_of_adsorption_J_per_mol_K_at_400_C_and_1_bar": -193, "desorption": {"log10_prefactor_per_second_at_400_C": 18.0, "arrhenius_activation_energy_eV_at_400_C": {"r²SCAN+rVV10": 5.6, "rev-vdW-DF2": 5.03, "optB88-vdW": 5.08}, "log10_rate_constant_per_second": {"r²SCAN+rVV10": [-36.0, -23.9, -16.3], "rev-vdW-DF2": [-30.5, -19.6, -12.8], "optB88-vdW": [-30.9, -20.0, -13.1], "spread": [5.5, 4.3, 3.5]}}, "log10_share_of_sites_taken_if_it_did_not_react": {"r²SCAN+rVV10": [0.0, 0.0, 0.0], "rev-vdW-DF2": [0.0, 0.0, 0.0], "optB88-vdW": [0.0, 0.0, 0.0], "spread": [0.0, 0.0, 0.0]}}, "reactions": [{"equation": "MoO₂Cl₂ → MoO₂Cl* + Cl*", "note": "By r²SCAN+rVV10 at 250 °C its product mostly falls back, so its rate rests on the assumed further step, and would be higher if that is quicker, as when its parts move apart on the metal or one of them desorbs.", "vibrations": "from the clean face and estimated", "over_its_transition_state_from_the_bound_molecule": {"log10_prefactor_per_second_at_400_C": 13.2, "log10_rate_constant_per_second": {"r²SCAN+rVV10": [8.5, 9.6, 10.2], "rev-vdW-DF2": [8.9, 9.9, 10.5], "optB88-vdW": [8.7, 9.7, 10.3], "spread": [0.4, 0.3, 0.3]}}, "log10_rate_per_site_per_second_if_it_were_the_only_reaction": {"r²SCAN+rVV10": [-2.7, -2.1, -1.7], "rev-vdW-DF2": [-2.5, -1.9, -1.6], "optB88-vdW": [-3.1, -2.4, -1.9], "spread": [0.6, 0.5, 0.3]}}, {"equation": "MoO₂Cl₂ → its products* (Mo–O parted)", "note": "No barrier was found on the path to its product. By r²SCAN+rVV10 at 250 °C its product mostly falls back, so its rate rests on the assumed further step, and would be higher if that is quicker.", "vibrations": "estimated", "log10_rate_of_first_reaching_its_product_per_site_per_second": {"r²SCAN+rVV10": [4.2, 4.2, 4.1], "rev-vdW-DF2": [4.2, 4.2, 4.1], "optB88-vdW": [4.2, 4.2, 4.1], "spread": [0.0, 0.0, 0.0]}, "log10_rate_per_site_per_second_if_it_were_the_only_reaction": {"r²SCAN+rVV10": [-2.1, -1.6, -1.3], "rev-vdW-DF2": [-2.3, -1.8, -1.4], "optB88-vdW": [-2.2, -1.7, -1.4], "spread": [0.2, 0.2, 0.1]}}]}}, "run_times": ["annealing of the layer with the learned potential PET-MAD and D3(BJ), 2 runs (123 to 136 atoms): 211 to 296 s each on 16 vCPUs (AMD EPYC, Intel Xeon).", "search for the precursor's poses on the layer with the learned potential PET-MAD and D3(BJ), 2 runs (128 to 141 atoms): 537 to 878 s each on 16 vCPUs (AMD EPYC, Intel Xeon).", "search for the precursor's reaction in the layer with the learned potential PET-MAD and D3(BJ), 4 runs (128 to 141 atoms): 1,530 to 3,298 s each on 16 vCPUs (AMD EPYC, Intel Xeon).", "r²SCAN+rVV10 relaxation of a molecule in the DFT code, with the learned potential PET-MAD choosing the steps (5 atoms): 22 s on 8 vCPUs (AMD EPYC).", "r²SCAN+rVV10 single point of a molecule in the DFT code, with a search for lower electronic states (5 atoms): 33 s on 8 vCPUs (AMD EPYC).", "r²SCAN+rVV10 relaxation, with the learned potential PET-MAD choosing the steps, 12 runs (123 to 141 atoms): 91 to 1,961 s each on 16 vCPUs (AMD EPYC, Intel Xeon).", "anneals by molecular dynamics, and relaxations with a learned potential, and not DFT, 5 runs (128 to 141 atoms): 50 to 158 s each on one shared H100.", "r²SCAN+rVV10 single point, with a search for lower electronic states, 11 runs (123 to 141 atoms): 866 to 5,236 s each on 16 vCPUs (AMD EPYC, Intel Xeon).", "r²SCAN+rVV10 search for a saddle in the DFT code, with the learned potential PET-MAD choosing the steps, 3 runs (128 to 141 atoms): 958 to 3,433 s each on 16 vCPUs (AMD EPYC, Intel Xeon).", "r²SCAN+rVV10 relaxation, with the learned potential PET-MAD choosing the steps (141 atoms): 702 s on 32 vCPUs (Intel Xeon).", "r²SCAN+rVV10 single point, with a search for lower electronic states, 2 runs (141 atoms): 735 to 1,206 s each on 32 vCPUs (AMD EPYC, Intel Xeon).", "r²SCAN+rVV10 held relaxation, with the learned potential PET-MAD choosing the steps (141 atoms): 797 s on 16 vCPUs (Intel Xeon).", "r²SCAN+rVV10 held relaxation, with the learned potential PET-MAD choosing the steps (141 atoms): 658 s on 32 vCPUs (AMD EPYC).", "rev-vdW-DF2 single point, with a search for lower electronic states, 7 runs (123 to 141 atoms): 503 to 1,972 s each on 16 vCPUs (AMD EPYC, Intel Xeon).", "optB88-vdW single point, with a search for lower electronic states, 7 runs (123 to 141 atoms): 490 to 1,710 s each on 16 vCPUs (AMD EPYC, Intel Xeon).", "rev-vdW-DF2 single point of a molecule in the DFT code, with a search for lower electronic states (5 atoms): 16 s on 8 vCPUs (AMD EPYC).", "optB88-vdW single point of a molecule in the DFT code, with a search for lower electronic states (5 atoms): 15 s on 8 vCPUs (AMD EPYC).", "rev-vdW-DF2 single point, with a search for lower electronic states, 4 runs (128 to 141 atoms): 239 to 484 s each on 32 vCPUs (AMD EPYC, Intel Xeon).", "optB88-vdW single point, with a search for lower electronic states, 4 runs (128 to 141 atoms): 415 to 1,467 s each on 32 vCPUs (Intel Xeon)."]}